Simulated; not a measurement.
{"formula": "La2PtAs2", "space_group": "P6_3/mmc", "property": "relaxed structure and formation energy", "method": {"name": "r²SCAN+rVV10", "program": "our DFT code"}, "notes": ["A learned potential took the relaxation's first steps, and DFT finished it. No distortion of lower symmetry was looked for, except any that an order of spins or orbitals brings, so the crystal may be unstable against one.", "The values with spin–orbit coupling rest on a further run, with no atom moved. All the others leave it out. In our tests on six compounds, our DFT code and VASP differed by 0.01 eV per atom on average in the coupling's effect on the formation energy.", "The hull is built from a list of measured and predicted phases of these elements, in the same method. Most of those were relaxed by a learned potential and then loosely by DFT, which in a few left the potential's cell as it was.", "In our tests the cohesive energies of 22 transition metals missed by 0.4 eV per atom on average, and a compound carries its elements' errors in proportion.", "The states at the Fermi level are averaged over about 0.1 eV.", "A label such as As1 counts that element's sites, in the structure's order.", "The formation energy is relative to double hcp La, fcc Pt and grey As.", "Our list of phases has no other structure of this formula, so none was compared."], "structure": {"cell": {"a": 4.363, "c": 15.25}, "sites": [["La", "4f", "1/3", "2/3", 0.6179], ["Pt", "2b", 0, 0, 0.25], ["As", "2a", 0, 0, 0], ["As", "2c", "1/3", "2/3", 0.25]], "relaxed_in": "r²SCAN+rVV10", "before_relaxation": {"source": "a calculated one, made by putting other elements into a structure from the Materials Project or the Crystallography Open Database and relaxing it with the learned potential PET-OMat", "space_group": "P6_3/mmc", "cell": {"a": 4.402, "c": 15.212}, "sites": [["La", "4f", "1/3", "2/3", 0.6171], ["Pt", "2b", 0, 0, 0.25], ["As", "2a", 0, 0, 0], ["As", "2c", "1/3", "2/3", 0.25]]}}, "values": {"formation_energy_eV_per_atom": -1.603, "energy_above_hull_meV_per_atom": 10, "cohesive_energy_eV_per_atom": 5.74, "band_gap_eV": 0.0, "states_at_fermi_level_per_eV_per_atom": 0.13, "unenhanced_sommerfeld_coefficient_mJ_per_K2_per_mol_of_atoms": 0.3, "density_g_per_cm3": 8.23, "volume_Å3_per_atom": 25.14, "magnetic_order": "none", "formation_energy_with_spin_orbit_eV_per_atom": -1.592, "band_gap_with_spin_orbit_eV": 0.0, "states_at_fermi_level_with_spin_orbit_per_eV_per_atom": 0.12, "dimensions_of_bonding": 3, "is_polar": false, "nearest_neighbours_Å": {"Pt–As": 2.52, "La–As": 3.09}, "neighbours": {"La": "6 As (3 at 3.09 and 3 at 3.23 Å) and 3 Pt at 3.23 Å [LaAs₆ octahedron, angles 85 to 93°]", "Pt": "3 As at 2.52 Å and 6 La at 3.23 Å [PtAs₃ trigonal plane]", "As1": "6 La at 3.09 Å", "As2": "3 Pt at 2.52 Å and 6 La at 3.23 Å"}, "lowest_mixture_of_other_formulas": [{"formula": "LaPtAs", "space_group": "P6_3/mmc", "share_of_atoms": 0.6, "formation_energy_eV_per_atom": -1.465, "structure_is_by_analogy": true}, {"formula": "LaAs", "space_group": "Fm-3m", "share_of_atoms": 0.4, "formation_energy_eV_per_atom": -1.834, "structure_is_from": "the Materials Project"}], "energy_above_that_mixture_meV_per_atom": 10}, "notes_on_the_results": {"notes": ["Through its 6 As, La shares a face with 1 La, edges with 9 La and 3 Pt, and corners with 9 La (La–As–La 134 to 180°) and 3 Pt. Through its 3 As, Pt shares edges with 6 La, and corners with 6 La and 6 Pt (Pt–As–Pt 120°).", "No lower state came from starting with parallel spins.", "It has no gap, as the valence and conduction bands overlap, by at least 0.41 eV.", "With spin–orbit coupling it has no gap, as the valence and conduction bands overlap by at least 0.33 eV. Without it there is none, as they overlap by at least 0.41 eV. The two overlaps come from different k-points, so a change in them needn't all be the coupling's."], "on_the_method": {"known_error": "On compounds with a large volume per atom in our tests, it missed measured formation enthalpies by 0.06 eV per atom and volumes by 1.7% on average. Its competing phases and elements may have used any of our builds. Put on one zero, their energies agreed within 0.13 meV per atom in nine of ten, but about one magnetic run in fifty ended in another state."}}, "run_times": {"relaxation_and_ground_state": ["The learned potential PET-MAD, first guess at the structure, which DFT may not use (10 atoms): 12 s on 4 vCPUs (AMD EPYC).", "Our DFT code, r²SCAN+rVV10 single point, 5 runs (10 atoms): from 9 s (192 k-points, light settings) to 27 s (576 k-points) on 4 vCPUs (AMD EPYC), summing to 81 s.", "Our DFT code, r²SCAN+rVV10 relaxation (10 atoms, 243 k-points, 5 steps): 9 s on 16 vCPUs (AMD EPYC).", "Our DFT code, r²SCAN+rVV10 single point with band energies, 2 runs (10 atoms, 243 k-points): 9 s (bands at 101 k-points) and 11 s (bands at 248 k-points) on 16 vCPUs (AMD EPYC).", "Our DFT code, r²SCAN+rVV10 single point with band energies, 2 runs (10 atoms, 243 k-points): 16 s (bands at 18 k-points) and 17 s (bands at 10 k-points) on 4 vCPUs (AMD EPYC).", "Our DFT code, r²SCAN+rVV10 single point with density of states (10 atoms, 98 k-points, 784-point k-mesh for the density of states): 11 s on 16 vCPUs (AMD EPYC).", "Our DFT code, r²SCAN+rVV10+SOC single point with density of states (10 atoms, 98 k-points, 784-point k-mesh for the density of states): 27 s on 16 vCPUs (AMD EPYC).", "Our DFT code, r²SCAN+rVV10+SOC single point with band energies (10 atoms, 98 k-points, bands at 8 k-points): 13 s on 16 vCPUs (AMD EPYC).", "Together these used 30 vCPU-minutes."]}}